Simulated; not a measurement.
{"formula": "HfO2", "space_group": "Pca2_1", "property": "point defect", "of": {"defect": "Sr on Hf's site"}, "method": {"name": "HSE06 supercell at one k-point, with the atoms relaxed from where r²SCAN left them after a search in PBEsol, and corrected for its size", "program": "VASP 6.6.1, with our DFT code for the band gap and the permittivities, and pydefect 0.10.1 for the correction", "known_error": "This sort of defect wasn't checked systematically, but donors' levels deeper than 0.1 eV were 0.3 eV from measured ones on average, and anion vacancies' 0.5 eV; those tests had no relaxation in the hybrid. This method failed a later check on impurities of many sorts, though it would have passed without the cases in Ge. It missed 11 of 52 measured levels, and we allowed at most a fifth. With each missed one put at a band edge, it was off by 17% of the gap on average, and a guess of mid-gap by 24%. That leaves out 54 more, which it hadn't settled or hadn't been run for. Of the 33 in hosts other than Ge it missed 2, and was off by 9%, against that guess's 24%."}, "notes": ["Charges from +2 to −2 were calculated, in a supercell of 96 atoms whose images lie 10.5 Å apart. There, at one mean-value k-point, away from Γ, VASP relaxed 49 defect structures with PBEsol, and then, with r²SCAN, the best at each charge that the defect held. A relaxation stops, often at its first step in the second functional, once it is predicted to gain under 4 meV more in the first or 8 meV in the second, and that gain is counted. One that runs out of steps may have up to 50 meV left. The size correction (after Kumagai and Oba) uses a static permittivity of 19 to 24 by axis.", "This Sr has no valence electron left to give once the defect's charge is −2, so at +2 the further holes are on the host's atoms, some of which may have formed a new bond. Only the nearest neighbours are listed, so longer bonds may be left out.", "The remaining notes are on the crystal's structure and ground state.", "The gap in r²SCAN is typically 20 to 30% too narrow, by our tests."], "caution": "Some of these results are doubtful; see the notes after them.", "structure": {"cell": {"a": 5.247, "b": 5.031, "c": 5.06}, "sites": [["Hf", "4a", 0.0325, 0.233, 0], ["O", "4a", 0.133, 0.43, 0.3602], ["O", "4a", 0.2321, 0.9611, 0.7499]], "relaxed_in": "r²SCAN", "starting_structure": "a calculated one from the Materials Project"}, "values": {"stable_charges": null, "transition_levels": null}, "ground_state": {"method": "r²SCAN", "program": "our DFT code", "energy_above_hull_meV_per_atom": 20, "magnetic_order": "none"}, "notes_on_the_results": {"notes": ["The defect's levels aren't settled, since at a charge of +2 and +1 a run didn't finish or didn't settle. The study goes on without counting those runs of the defect, so none of the numbers below is settled.", "VASP then relaxed the perfect cell and six of the defect's structures in HSE06, on the same lattice. The perfect cell's atoms moved by up to 0.01 Å, which gained 0.02 eV, and the defect's structures were given the same moves beforehand. The valence-band top is the perfect cell's highest level, moved by r²SCAN's step from its k-point to the true top, and the gap of 6.1 eV is HSE06's by our DFT code. These values leave out spin–orbit coupling, which narrows the ground state's gap by 0.05 eV.", "As the Fermi level rises through the gap, the defect's charge goes from +2 to −1, then −2. (+2/−1) isn't settled: at a charge of +1, a state that holds its electron may be missing. Whatever that state's energy, the charges +2 and 0 cross 0.96 eV above the valence-band top and 5.12 eV below the conduction-band bottom. The charge of −1 may not be stable at all, since the state at a charge of +1 may lie lower. (−1/−2) lies 1.07 eV above the valence-band top and 5.01 eV below the conduction-band bottom.", "Counting from the valence-band top, the study from r²SCAN's energies, in the same gap, has (+2/−1) unsettled at 0.63 eV; (−1/−2) at 1.37 eV. That study's energy at a charge of −1 isn't plain r²SCAN's, whose self-interaction tends to spread a carrier. The trapped hole's energy is taken from its orbital, as calculated in the same structure without that carrier.", "At a charge of −2, it has 7 O at 2.25 to 2.47 Å, where Hf had 7 O at 2.03 to 2.25 Å. At a charge of −1, with one unpaired electron and 85% of the atoms' spin on two O, it has 7 O at 2.33 to 2.47 Å, where Hf had 7 O at 2.03 to 2.25 Å. At a charge of +2, it has 8 O at 2.38 to 2.65 Å, where Hf had 7 O at 2.03 to 2.25 Å, and lies 0.6 Å off the site, and 2 O atoms have moved 0.9 to 1.1 Å off their sites.", "The defect's own relaxation in HSE06 gained 0.06 eV at +2, 0.03 eV at 0, 0.02 eV at −1 and 0.01 eV at −2. With self-interaction taken out, the study in r²SCAN traps a hole 1.37 eV from the valence-band top, at a charge of −1. Methods can differ by half an eV or more on such a carrier, even on one structure.", "At a charge of −1 the defect can capture an electron from the conduction-band bottom, which frees 5.01 eV. Its luminescence isn't settled, since its levels aren't, so these numbers are only for information. The atoms then move, by 3.4 amu^½ Å in mass-weighted distance, and give 1.62 eV to phonons, so the emission peaks at 3.39 eV. Of that relaxation, 0.31 eV is the correction for the cell's size, mostly for the ions' polarisation beyond it. The motion and its forces are only those within the cell. By the forces that set off that motion, the phonons' mean energy is 68 meV, and so the Huang–Rhys factor is 24. That makes the band 0.78 eV wide at half its height in the cold, and 0.84 eV at 300 K. The two states' parabolas cross 1.8 eV up, which is the classical barrier to capture without light. Any error in HSE06's gap passes into these energies.", "At a charge of +2 and +1 at least one starting structure didn't settle, or rearranged the whole cell, and is left out.", "These further numbers aren't settled. A state at a charge of +1 isn't counted, since a carrier is held only weakly or loosely, and a distortion that wasn't calculated might trap it. If it is counted, then by HSE06's own states, at +2, +1, 0, −1 and −2, (+2/−1) lies 0.88 eV above the valence-band top, the metastable (+2/+1) lies 1.10 eV above the valence-band top and the uncounted state at a charge of +1 misses being stable by 0.22 eV.", "The remaining notes are on the crystal's structure and ground state.", "The crystal lies 20 meV per atom above another structure of this formula, a measured one (COD 1528988) in space group P2_1/c."]}, "run_times": {"this_property": ["Our DFT code, r²SCAN single point (12 atoms, 96 k-points): 13 s on 4 vCPUs (AMD EPYC).", "Our DFT code, HSE06 single point with band energies (12 atoms, 36 k-points, bands at 10 k-points): 60 s on 16 vCPUs (AMD EPYC).", "Our DFT code, r²SCAN single point with band energies (12 atoms, 128 k-points, bands at 4 k-points): 17 s on 4 vCPUs (AMD EPYC).", "Our DFT code, r²SCAN DFPT Γ-point phonons, permittivity and Born charges with their ground state (12 atoms, 96 k-points, further k-points of its own for the field's response): 32 s on 16 vCPUs (AMD EPYC).", "pydefect, finite-size charge corrections, 47 runs: 2 to 5 s each on 4 vCPUs, summing to 2.1 min.", "Its runs, timed or not, include those on the perfect crystal, and the semilocal search for the defect's structures."]}}